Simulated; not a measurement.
{"property": "how strain changes a hop's barrier", "host": "wurtzite ZnO", "formula": "ZnO", "defect": "an interstitial Cr", "symbol": "Cr_i", "method": "Plane-wave PAW DFT, in a supercell of 140 sites with one k-point away from Γ, Gaussian smearing of 0.01 eV and no symmetry, at 0 K and without vibrations, dispersion or spin–orbit coupling. The starts are the lowest form and the highest saddle of the lowest path for long-range travel that a search with elastic bands had found in r²SCAN, without strain and with an older build. r²SCAN relaxed the atoms to 0.005 eV/Å without strain, and to 0.01 at each strain of the series. The saddle, to twice those forces, came from a minimum-mode search that tested its curvature and order once but not its ends, and was mostly followed by relaxations across that mode and our own Newton steps along it. HSE06 and PBEsol each moved the atoms again, without strain. Each method has its own lattice and elastic constants, and its cutoff's middle is 570 eV in r²SCAN, 510 eV in HSE06 and 510 eV in PBEsol. Each relaxed cell was searched for lower electronic states, with an open shell's net spin held. A strained one starts from the unstrained structure and magnetic order, so another form may come lower under strain. Dipoles come from the stress less the perfect supercell's, averaged over the defect's own symmetry. Charged formation energies have Kumagai and Oba's correction, with r²SCAN's static permittivity and its slope in the strain. Their dipoles take the band edge's own slope, in place of the program's estimated offset. A barrier is a plain difference of energies.", "known_error": "This kind missed its check against measurements. The main methods missed five measured migration volumes, all small, by 93% of their mean size on average. Only one was in a host with a gap, germanium, where r²SCAN has the right sign but over twice the size. No saddle's anisotropy was checked. A migration volume can depend on the supercell's size, mostly in oxides and Ge. In r²SCAN a larger supercell changed 13 of 77 migration volumes by over 10% and 0.5 Å³, with a median of 19% among those. Ten of them were among the 32 in oxides, and two among the five in Ge.", "definitions": "Strain and stress are positive in tension. The conventional cell's a lies along x and its b in the plane of x and y, and tensors are listed as xx, yy, zz, yz, xz and xy. The elastic dipole is minus the formation energy's slope in the strain, with the atoms' chemical potentials fixed. The relaxation volume is that energy's slope in the pressure, where 1 Å³ is 6.24 meV/GPa. It's the crystal's change of volume at a fixed number of sites. An atom's listed neighbours are only its nearest, and may leave out bonds that are over about a tenth longer. A charged defect's values depend on where its electrons go, and have the Fermi level tied to the valence band's top unless they name the conduction band. Where a strain splits either edge, dipoles and slopes take its mean. The barrier is the saddle's energy over the lowest form's, which needn't lie beside it, and leaves out the defect's formation. The migration dipole is the saddle's less the mean over the lowest form's orientations, and a positive migration volume means that pressure raises the barrier. Under biaxial strain the crystal is a film on the named plane with a free face, and under uniaxial stress a bar along the named direction with free sides, both by linear elasticity. Slopes are for the printed orientation under each equivalent plane or direction. The series takes at each sign the one that lowers the energy most, as if the defect could turn, and does so for the form and the saddle separately, so it gives the easiest copy of this hop, which needn't be enough for long-range travel. The barrier's slopes hold only while a strain splits the lowest form's orientations by less than kT.", "notes": ["This charge needn't be the stable one at a given Fermi level.", "Without strain, one such path runs only within one plane, or any equivalent one, and the search found none as low that spreads further.", "All the methods share a supercell and k-point that needn't have the host's symmetry. Where an unpaired electron has nearly equal orbitals to choose from, that can pick one or turn the dipole."], "host_crystal": {"space_group": "P6_3mc", "a_b_c_Å": {"r²SCAN": [3.236, 3.236, 5.211], "HSE06": [3.249, 3.249, 5.221], "PBEsol": [3.23, 3.23, 5.213]}, "volume_per_atom_Å3": {"r²SCAN": 11.81, "HSE06": 11.94, "PBEsol": 11.77}, "bulk_modulus_GPa": {"r²SCAN": 150, "HSE06": 145, "PBEsol": 145}, "elastic_constants_in_r²SCAN_GPa": {"C11": 210, "C12": 130, "C13": 113, "C33": 222, "C44": 38, "C66": 40}, "band_gap_eV": {"r²SCAN": 1.26, "HSE06": 2.52, "PBEsol": 0.72}, "gap_under_pressure_meV_per_GPa": {"r²SCAN": 10.3, "HSE06": 16.1, "PBEsol": 9.9}}, "lowest_form": {"charge": 3, "net_spin_μB": 3, "structure_in_r²SCAN": {"point_group_within_0.04_Å": "3m", "in_words": "One Cr lies between the sites, with 6 O at 2.00 to 2.08 Å, 3 Zn at 2.45 Å and 3 Zn at 2.79 Å. The host's other largest moves are Zn by 0.45 Å, Zn by 0.45 Å and Zn by 0.45 Å. The largest moments, in μB, are 2.66 on Cr.", "nearest_atoms_Å": ["Cr 0.00 0.00 0.00", "O 1.47 -0.85 1.06", "O 0.00 1.69 1.07", "O -1.47 -0.85 1.06", "O 1.45 0.84 -1.23", "O -1.45 0.84 -1.24", "O 0.00 -1.68 -1.24", "Zn 0.00 2.26 -0.97", "Zn 1.95 -1.12 -0.98", "Zn -1.95 -1.12 -0.98", "Zn 1.71 0.98 1.98", "Zn -1.71 0.98 1.97", "Zn 0.00 -1.99 1.96"]}, "Bader_charges_and_volumes_in_r²SCAN": "Cr +1.74 e and 7.5 Å³; the perfect host's O -1.29 e and 13.1 Å³; the perfect host's Zn +1.29 e and 10.5 Å³", "elastic_dipole_eV": {"r²SCAN": [18.7, 18.7, 11.7, 0.0, 0.0, 0.0], "HSE06": [18.3, 18.3, 10.4, 0.0, 0.0, 0.0], "PBEsol": [17.8, 17.8, 10.9, 0.0, 0.0, 0.0]}, "relaxation_volume_Å3": {"r²SCAN": 17.4, "HSE06": 17.1, "PBEsol": 17.1}, "relaxation_volume_with_the_Fermi_level_at_the_conduction_band_Å3": {"r²SCAN": 22.3, "HSE06": 24.9, "PBEsol": 21.8}}, "saddle": {"charge": 3, "net_spin_μB": 3, "structure_in_r²SCAN": {"point_group_within_0.04_Å": "1", "in_words": "One Cr lies between the sites, with 3 O at 1.80 to 1.84 Å. One Zn lies between the sites, with 2 O at 1.91 to 1.92 Å, 2 O at 2.11 to 2.21 Å and 2 Zn at 2.49 to 2.64 Å. A site of Zn, which in the perfect crystal has 4 neighbours at a mean 1.97 Å, is empty, with 4 O at 1.86 to 2.20 Å from its middle. The host's other largest moves are Zn by 0.76 Å and Zn by 0.42 Å. The largest moments, in μB, are 2.73 on Cr.", "nearest_atoms_Å": ["Cr -0.46 -0.83 0.79", "Zn 0.85 0.74 -1.10", "O -0.41 0.03 2.37", "O -1.94 -0.90 -0.26", "O 1.15 -0.87 -0.10", "O -0.33 2.12 -0.50", "O -0.27 0.19 -2.80", "O 2.65 1.82 -0.39", "Zn -0.50 2.28 -2.52", "Zn 1.30 -0.99 -3.03"]}, "Bader_charges_and_volumes_in_r²SCAN": "Cr +1.66 e and 10.1 Å³; Zn +1.24 e and 9.6 Å³", "elastic_dipole_eV": {"r²SCAN": [22.3, 25.4, 20.4, -1.3, -0.8, -1.8], "HSE06": [21.1, 24.6, 19.2, -1.3, -0.9, -2.0], "PBEsol": [22.2, 25.6, 20.5, -1.4, -0.5, -1.3]}, "relaxation_volume_Å3": {"r²SCAN": 24.2, "HSE06": 23.8, "PBEsol": 25.0}, "relaxation_volume_with_the_Fermi_level_at_the_conduction_band_Å3": {"r²SCAN": 29.1, "HSE06": 31.5, "PBEsol": 29.8}}, "hop": {"largest_moves_between_its_ends": "Zn by (1.7, 0.2, -1.0) Å, Cr by (-0.1, 1.8, -0.5) Å and Zn by (-0.1, -0.2, -0.9) Å", "barrier_eV": {"r²SCAN": 1.35, "HSE06": 1.29, "PBEsol": 1.03}, "migration_dipole_eV": {"r²SCAN": [3.7, 6.8, 8.8, -1.3, -0.8, -1.8], "HSE06": [2.9, 6.3, 8.8, -1.3, -0.9, -2.0], "PBEsol": [4.4, 7.9, 9.6, -1.4, -0.5, -1.3]}, "migration_volume_Å3": {"r²SCAN": 6.9, "HSE06": 6.7, "PBEsol": 8.0}, "slopes_of_the_barrier": {"meV_per_%_of_biaxial_strain": {"(0 0 1)": {"r²SCAN": -16, "HSE06": -8, "PBEsol": -27}}, "meV_per_%_of_strain_under_uniaxial_stress": {"[1 0 0]": {"r²SCAN": 19, "HSE06": 23, "PBEsol": 19}, "[1 1 0]": {"r²SCAN": 7, "HSE06": 11, "PBEsol": -3}, "[0 1 0]": {"r²SCAN": -39, "HSE06": -40, "PBEsol": -37}}}, "classical_rates_with_an_assumed_prefactor_of_1e13_per_s": {"at_400_°C": {"log10_of_hops_per_s": {"r²SCAN": 2.9, "HSE06": 3.3, "PBEsol": 5.3}, "factor_at_1_GPa_of_pressure": {"r²SCAN": 0.48, "HSE06": 0.49, "PBEsol": 0.42}, "range_of_the_methods_in_decades": 2.4}}}, "agreement_of_the_methods": "Each of the defect's volumes and slopes has 3 methods. Of the 9 that aren't close to zero, they differ on the sign of 1 (the uniaxial slope for the barrier on [1 1 0]), and their range is a median 12% of the largest size.", "series_in_r²SCAN": {"hydrostatic_pressure": {"volume_change_%": [-1.5, 0.0, 1.5], "pressure_GPa": [2.33, 0.0, -2.17], "lowest_form": {"mean_distance_from_Cr_to_its_6_nearest_O_Å": [2.034, 2.042, 2.05]}, "saddle": {"mean_distance_from_Cr_to_its_3_nearest_O_Å": [1.816, 1.818, 1.82]}, "barrier_eV": [1.45, 1.352, 1.256]}, "biaxial_strain_on_(0 0 1)": {"strain_%": [-2.0, -1.0, 0.0, 1.0, 2.0], "stress_GPa": [-4.6, -2.27, 0.0, 2.19, 4.27], "volume_change_per_unit_strain": 0.98, "lowest_form": {"mean_distance_from_Cr_to_its_6_nearest_O_Å": [2.032, 2.037, 2.042, 2.047, 2.052]}, "saddle": {"mean_distance_from_Cr_to_its_3_nearest_O_Å": [1.816, 1.817, 1.818, 1.819, 1.82]}, "barrier_eV": [1.373, 1.365, 1.352, 1.334, 1.315]}, "uniaxial_stress_along_[1 0 0]_unless_another_is_named": {"strain_%": [-1.0, 0.0, 1.0], "stress_GPa": [-1.21, 0.0, 1.18], "volume_change_per_unit_strain": 0.26, "lowest_form": {"mean_distance_from_Cr_to_its_6_nearest_O_Å": [2.041, 2.042, 2.043]}, "saddle": {"direction": ["[1 0 0]", null, "[0 1 0]"], "mean_distance_from_Cr_to_its_3_nearest_O_Å": [1.817, 1.818, 1.817]}, "barrier_eV": [1.329, 1.352, 1.311]}}, "run_times": ["r²SCAN relaxation and search for lower states of the perfect supercell, in the DFT code (140 atoms): 112 s on 8 vCPUs (AMD EPYC).", "r²SCAN relaxation and search for lower states, in the DFT code (141 atoms): 240 s on 8 vCPUs (AMD EPYC).", "r²SCAN relaxations and searches for lower states under strain of the perfect supercell, in the DFT code, 4 runs (140 atoms): 156 to 310 s each on 8 vCPUs (AMD EPYC).", "r²SCAN relaxations and searches for lower states under strain, in the DFT code (141 atoms): 4,066 s on 8 vCPUs (Intel Xeon).", "r²SCAN saddle search and search for lower states, in the DFT code (141 atoms): 1,762 s on 8 vCPUs (AMD EPYC).", "r²SCAN saddle searches and searches for lower states under strain, in the DFT code (141 atoms): 2,319 s on 8 vCPUs (AMD EPYC).", "HSE06 relaxation and search for lower states of the perfect supercell, in the DFT code (140 atoms): 24 s on one H200.", "HSE06 relaxation and search for lower states, in the DFT code (141 atoms): 28 s on one H100.", "HSE06 saddle search and search for lower states, in the DFT code (141 atoms): 87 s on one H100.", "PBEsol relaxation and search for lower states of the perfect supercell, in the DFT code (140 atoms): 54 s on 8 vCPUs (AMD EPYC).", "PBEsol relaxation and search for lower states, in the DFT code (141 atoms): 463 s on 8 vCPUs (Intel Xeon).", "PBEsol saddle search and search for lower states, in the DFT code (141 atoms): 2,973 s on 8 vCPUs (Intel Xeon)."]}